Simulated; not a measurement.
{"formula": "CrSbSe", "space_group": "P2_13", "property": "refractive index and optical absorption", "method": {"name": "r²SCAN by independent particles, moved to HSE06's gap, without excitons, local fields, phonons or spin–orbit coupling", "program": "dft", "known_error": "We have no test on magnets, and in our tests on 54 other crystals with direct gaps over 1.2 eV, it missed the refractive index measured below the gap by 3% on average."}, "notes": ["In a magnet one shift for all transitions is crude, and those within an ion's own shell, which colour many such crystals, are missing. If p, d or f levels of Sb form a band edge, spin–orbit coupling mixes them, which can brighten a weak or forbidden transition, though not one that parity forbids.", "HSE06 can open a false gap in a magnetic chalcogenide, pnictide or intermetallic compound of V, Cr, Fe, Co or Ni that is really a metal, or make a real gap far too wide: in one of our tests three times the measured one.", "The onsets share the error of HSE06's gap. In our tests on 44 magnetic insulators of 3d metals, HSE06 missed the measured gap, mostly an edge of absorption, by 0.7 eV on average, and was usually too wide.", "Coordinates of k are in the reciprocal axes of the conventional cell.", "The remaining notes are on the crystal's structure and ground state.", "r²SCAN can choose the wrong magnetic order, or give one to a crystal that really has none."], "caution": "Some of these results are doubtful; see the notes after them.", "values": {"refractive_index_at_long_wavelengths": 3.9, "electronic_permittivity": 15.2, "refractive_index_at_589_nm": 4.88, "abbe_number": null, "onset_of_direct_absorption_at_1_per_μm_eV": 1.42, "onset_above_band_gap_eV": 0.46, "onset_of_direct_absorption_at_10_per_μm_eV": 1.76, "direct_absorption_at_589_nm_per_μm": 37, "efficiency_of_an_ideal_solar_cell_0.5_μm_thick_by_direct_absorption_percent": 19.7}, "structure": {"cell": {"a": 6.403}, "sites": [["Cr", "4a", 0.2627, 0.2627, 0.2627], ["Sb", "4a", 0.6282, 0.6282, 0.6282], ["Se", "4a", 0.866, 0.866, 0.866]], "relaxed_in": "r²SCAN", "starting_structure": "a calculated one from the Alexandria database"}, "ground_state": {"method": "r²SCAN", "program": "dft", "energy_above_hull_meV_per_atom": 95, "magnetic_order": "ferromagnetic"}, "notes_on_the_results": {"notes": ["Every transition is moved up by 0.27 eV, which makes the least direct gap 1.39 eV, as in HSE06. The band gap in HSE06 is 0.96 eV, and without a phonon or the flip of a spin nothing is absorbed between the two.", "The transition across r²SCAN's least direct gap, at a point near k = (0.24, 0, 0), is weak: its Kane energy 2|p|²/m is 0.25 eV, as a mean over polarisations. The first transition at that point whose mean Kane energy is 1 eV or more lies 1.16 eV higher.", "Up to 8 eV, the mean ε₂, smoothed by 0.1 eV, has peaks of 20 at 2.9 eV and 15 at 4.4 eV.", "Light of 589 nm lies above the direct gap, so the index there is the real part of a complex one, which we haven't tested and which can change fast with the wavelength. The index doesn't rise from 656 nm to 486, where it is 5.18 and 4.28, so it has no Abbe number.", "Sunlight (AM1.5G) offers 50.4 mA/cm² above the band gap of 0.96 eV, of which a film 500 nm thick on a mirror, with no reflection at its front, absorbs 32.3 by direct transitions. With only the radiative loss of a perfect absorber with that gap, a film's efficiency would be 19.7%.", "The remaining notes are on the crystal's structure and ground state.", "Without a U, the gap in r²SCAN of a compound with moments on an open d shell can be several times too narrow."]}, "run_times": {"this_property": ["HSE06 single point with band energies, 2 runs (12 atoms, 32 k-points, bands at 4 k-points, spin-polarised): 37 to 40 s each on 16 vCPUs (AMD EPYC).", "PBEsol+U single point, 6 runs (12 atoms, 3×3×3 k-mesh, spin-polarised): 9 to 19 s each on 4 vCPUs (AMD EPYC), summing to 93 s.", "PBEsol+U search for the lowest filling of the orbitals (12 atoms, 3×3×3 k-mesh, spin-polarised, light settings): 3.2 min on 4 vCPUs (AMD EPYC).", "r²SCAN single point with independent-particle optics (12 atoms, 128 k-points, 166 bands, k·p interpolation between the k-points, spin-polarised): 93 s on 4 vCPUs (AMD EPYC).", "r²SCAN single point with independent-particle optics (12 atoms, 128 k-points, 1 k-point for the optics, 38 empty bands, spin-polarised): 78 s on 4 vCPUs (AMD EPYC).", "Together these used 51 vCPU-minutes."]}}